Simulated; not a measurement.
{"formula": "Ca2Ti3O8", "space_group": "C2/m", "property": "point defect", "of": {"defect": "interstitial Ca"}, "method": {"name": "r²SCAN supercell at one k-point, searched from several starting structures in PBEsol, relaxed in VASP, given its energies by single points in our DFT code, corrected for its size, and set against HSE06's band edges", "program": "VASP 6.6.1 for the supercells' structures, with our DFT code for their energies, our DFT code for the band edges and the permittivity, and pydefect 0.10.1 for the correction", "known_error": "This sort of defect wasn't checked systematically, but donors' levels deeper than 0.1 eV were 0.4 eV from measured ones on average, and anion vacancies' 0.6 eV; formation energies were 0.5 eV off for Schottky and Frenkel pairs, nearly all in halides, and a like calculation of neutral oxygen vacancies was 0.8 eV off. All those tests but the oxygen vacancies' had VASP's energies for the supercells, and not our DFT code's. The cells weren't relaxed again in our DFT code, which would usually change the energies only slightly. A capture's relaxation and emission peak are more sensitive to that."}, "notes": ["Charges from +2 to 0 were calculated, in a supercell of 78 atoms whose images lie 10.1 Å apart. There, at one mean-value k-point, away from Γ, VASP relaxed six defect structures with PBEsol, and then, with r²SCAN, the best at each charge that the defect held. A relaxation stops, often at its first step in the second functional, once it is predicted to gain under 4 meV more in the first or 8 meV in the second, and that gain is counted. One that runs out of steps may have up to 50 meV left. The size correction (after Kumagai and Oba) uses a static permittivity of 11 to 65 by axis.", "Only its likeliest places were calculated, so a lower one may have been missed. Only the nearest neighbours are listed, so longer bonds may be left out. In such a compound of Ti, HSE06's gap may be too wide as well as too narrow, and the levels' depths err with it. The edges' error also passes into the formation energies of charged states, and of those with a shallow or localised carrier.", "The remaining notes are on the crystal's structure and ground state.", "In a wide-gap oxide of Ti, V, Nb, Ta, Mo or W, the gap in r²SCAN is typically 0 to 15% below the measured edge of absorption, by our tests."], "caution": "Some of these results are doubtful; see the notes after them.", "values": {"host_band_gap_eV": 4.42, "stable_charges": [2, 1, 0], "further_charges_may_be_stable": true, "transition_levels": [{"charges": "+2/+1", "above_valence_band_eV": 3.67, "below_conduction_band_eV": 0.75, "kind": "electron localised at the defect"}, {"charges": "+1/0", "above_valence_band_eV": null, "below_conduction_band_eV": null}], "formation_energy_with_fermi_level_at_valence_band_top_eV": {"+2": -5.05, "+1": -1.38, "0": null}, "formation_energy_with_fermi_level_in_mid_gap_eV": -0.64, "growth_for_these_energies": {"favours_the_defect": "most", "chemical_potentials_from_elements_at_0_K_eV": {"Ca": -2.98}, "in_equilibrium_with": ["the phases into which the crystal would decompose, in its place", "solid CaTi₂O₅ (structure by analogy)", "solid CaTiO₃ from the Materials Project", "solid Ti₄O₇ from the Materials Project"]}, "opposite_growth": {"chemical_potentials_from_elements_at_0_K_eV": {"Ca": -6.1}, "in_equilibrium_with": ["the phases into which the crystal would decompose, in its place", "O₂ gas at 1000 K and 1 bar", "solid CaTi₂O₅ (structure by analogy)", "solid CaTiO₃ from the Materials Project"], "adds_to_formation_energy_eV": 3.13}, "unpaired_electrons": {"+2": 0, "+1": 1}, "capture_of_a_carrier": {"charge_before": 1, "captures": "hole", "zero_phonon_line_eV": 3.67, "relaxation_energy_eV": 0.89, "mean_phonon_energy_meV": 71, "huang_rhys_factor": 12.6, "classical_barrier_to_nonradiative_capture_eV": 2.15, "emission_peak_if_radiative_eV": 2.78, "emission_width_at_300_K_eV": 0.63}}, "structure": {"cell": {"a": 11.134, "b": 6.07, "c": 5.05, "beta": 110.51}, "sites": [["Ca", "4i", 0.2747, 0, 0.8382], ["Ti", "2a", 0, 0, 0], ["Ti", "4h", 0, 0.2662, 0.5], ["O", "4i", 0.0994, 0, 0.4054], ["O", "4i", 0.3965, 0, 0.548], ["O", "8j", 0.1037, 0.2201, 0.8933]], "relaxed_in": "r²SCAN", "starting_structure": "a calculated one from the Materials Project"}, "ground_state": {"method": "r²SCAN", "program": "our DFT code", "energy_above_hull_meV_per_atom": 9, "magnetic_order": "none"}, "notes_on_the_results": {"notes": ["Aligned by the mean electrostatic potential, HSE06's valence-band top lies 0.67 eV below r²SCAN's, and its conduction-band bottom 0.53 eV above r²SCAN's, whose gap is 3.22 eV with the supercell's settings. Unless it is said below, a deep level stays put while those edges move, so its depth changes by that edge's shift.", "The formation energies and levels are from single points in our DFT code with r²SCAN, at the same k-point, on the structures that VASP relaxed: the perfect cell's and the defect's at a charge of +2, and also as the trapped electron distorts it. The elements' energies are our DFT code's too, as the chemical potentials are. The structures, the spins, the orbitals that decide which states count, the band masses and the relaxation that follows a capture are VASP's. So are r²SCAN's own gap and band edges above, and the energy by which the perfect crystal traps a carrier, which therefore compares only roughly with the energies here.", "At the level (+2/+1) the electron is localised on a pair of Ti that were 2.85 Å apart. Its energy is taken from the orbital that it fills, in the distorted cell with that orbital empty, since r²SCAN would spread it out, and moves with the conduction-band bottom from r²SCAN to HSE06. The level (+1/0) isn't given: a further electron may well be held like the one before it, but this method can't show how deeply. It isn't known whether the defect can turn negative.", "At a charge of +2, it has 6 O at 2.21 to 2.50 Å, and one Ca atom has moved 1.7 Å away from it. At a charge of +1 the defect has the localised electron. It is shared by two Ti, which close from 2.85 to 2.72 Å and hold 54% and 30% of its orbital.", "These energies put the crystal 9 meV per atom above its competing phases of other formulas, which is within the functional's error, so it is taken as level with them, which narrows the chemical potentials' range or fixes them. From its element at 0 K, whatever else that would form, it costs 2.98 eV less.", "At a charge of +1 the defect can capture a hole from the valence-band top, which frees 3.67 eV. The atoms then move, by 1.4 amu^½ Å in mass-weighted distance, and give 0.89 eV to phonons, so the emission peaks at 2.78 eV. Of that relaxation, 0.35 eV is the correction for the cell's size, mostly for the ions' polarisation beyond it. The motion and its forces are only those within the cell. By the forces that set off that motion, the phonons' mean energy is 71 meV, and so the Huang–Rhys factor is 13. That makes the band 0.59 eV wide at half its height in the cold, and 0.63 eV at 300 K. The two states' parabolas cross 2.2 eV up, which is the classical barrier to capture without light. Any error in HSE06's gap passes into these energies. Stiff modes rule the phonons' mean energy, so the Huang–Rhys factor is a lower bound. The hole is taken from its band's edge, though by this method it first traps itself in this crystal, by 0.71 eV, which would lower the zero-phonon line by as much. In our tests in GaN, this method's emission peaks were 0.15 to 0.9 eV too low.", "By this method an electron also traps itself in the perfect crystal, by 0.53 eV, so no more than the rest of its depth binds it to the defect.", "These numbers aren't settled, and are only for information. With the Fermi level at the valence-band top, the formation energy came out at 3.01 eV or less at a charge of 0. A bound isn't a run's energy, but that of the next charge with a weakly bound carrier added.", "O₂ is taken as no richer than at 1000 K and 1 bar, and all else is at 0 K. With the Fermi level less than 2.53 eV above the valence-band top its energy is below zero, so it would form until it had pushed the Fermi level back."]}, "run_times": {"this_property": ["Our DFT code, r²SCAN single point, 4 runs: from 7 s (13 atoms, 60 k-points) to 54 s (78 atoms, 1 k-point) on 4 vCPUs (Intel Xeon), summing to 2.0 min.", "Our DFT code, HSE06 single point with band energies (13 atoms, 32 k-points, bands at 7 k-points): 51 s on 16 vCPUs (AMD EPYC).", "Our DFT code, r²SCAN single point with band energies, 2 runs (13 atoms, 135 k-points): 11 s (bands at 4 k-points) and 24 s (bands at 16 k-points) on 4 vCPUs.", "Our DFT code, r²SCAN DFPT Γ-point phonons, permittivity and Born charges with their ground state (13 atoms, 60 k-points, further k-points of its own for the field's response): 38 s on 4 vCPUs (AMD EPYC 9R45).", "pydefect, finite-size charge corrections, 13 runs: 2 to 5 s each on 4 vCPUs (AMD EPYC), summing to 41 s.", "Its runs, timed or not, include those on the perfect crystal, and any on an element, but not those behind its hull of competing phases."]}}